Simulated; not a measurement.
{"formula": "NaBiO3", "space_group": "R-3", "property": "relaxed structure and ground state", "method": {"name": "PBE", "program": "dft", "in_general": "The crystal is relaxed with density functional theory in a plane-wave PAW code, using PBE, a GGA functional, with spin. DFT starts from a learned potential's guess (PET-MAD or PET-OMat) where that lies near the starting structure, and from the starting structure too where the guess goes far. A few collinear magnetic orders are tried wherever a moment survives, and the relaxation keeps the starting symmetry unless such an order lowers it. All this is at 0 K, for perfectly ordered crystals, without zero-point energy, spin–orbit coupling, a Hubbard U or long-range dispersion forces."}, "structure": {"cell": {"a": 5.666, "c": 16.316}, "sites": [["Na", "6c", 0, 0, 0.1373], ["Bi", "6c", 0, 0, 0.3426], ["O", "18f", 0.0163, 0.3879, 0.926]], "relaxed_in": "PBE", "starting_structure": "a measured one from the Crystallography Open Database", "before_relaxation": {"space_group": "R-3", "cell": {"a": 5.567, "c": 15.989}, "sites": [["Na", "6c", 0, 0, 0.1446], ["Bi", "6c", 0, 0, 0.3428], ["O", "18f", 0.0174, 0.3888, 0.9256]]}}, "values": {"volume_Å3_per_atom": 15.12, "density_g_per_cm3": 6.15, "formation_energy_eV_per_atom": -1.15, "band_gap_eV": 1.15, "least_direct_gap_eV": 1.27, "magnetic_order": "none"}, "measured": ["Measured at an unlisted temperature: a = 5.567 Å and c = 15.989 Å (Kumada et al., Materials Research Bulletin 35, 2397, 2000; COD 1526788). The relaxed volume is 5.7% larger. In the measured cell, the relaxed fractional coordinates put every atom within 0.12 Å of its measured place."], "notes_on_the_results": {"notes": ["Relaxed NaBiO₃: space group R-3, 10 atoms in the primitive cell, 15.12 Å³ per atom, 6.15 g/cm³", "Neighbours: Na has 6 O (3 at 2.39 and 3 at 2.62 Å) [NaO₆ octahedron, angles 68 to 103°]. Bi has 6 O (3 at 2.13 and 3 at 2.18 Å) [BiO₆ octahedron, angles 80 to 98°]. O has 2 Bi at 2.13 and 2.18 Å and 2 Na at 2.39 and 2.62 Å. The shortest Bi–Bi distance is 3.29 Å, Na–Bi 3.35 Å and Na–Na 3.41 Å.", "Formation energy: −1.150 eV per atom, from bcc Na (space group Im-3m), rhombohedral Bi (space group R-3m) and O₂ molecules.", "Magnetism: no moments survive from a start with parallel spins.", "Band gap (PBE): 1.15 eV, indirect, from a point near k = (0.56, −0.39, 0.44) to Γ. The least direct gap is 1.27 eV, at Γ. Here k is in the reciprocal axes of the conventional cell."]}, "run_times": {"this_calculation": ["PBE single point, 2 runs (10 atoms): 6 s (4×4×4 k-mesh, spin-polarised) and 8 s (320 k-points) on 4 vCPUs (Intel Xeon).", "PBE relaxation (10 atoms, 4×4×4 k-mesh, 6 steps): 7 s on 4 vCPUs (Intel Xeon).", "PBE single point with band energies, 2 runs (10 atoms, 4×4×4 k-mesh): 6 s (bands at 41 k-points) and 7 s (bands at 89 k-points) on 4 vCPUs (Intel Xeon).", "Together these used 2.3 vCPU-minutes."]}}